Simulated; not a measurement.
{"material": "amorphous Si₆₁H₁₆B₁₅O₈ at 2.380 g/cm³", "family": "covalent amorphous films", "design": {"base": "Si", "second": "O", "second_percent": 8, "third": "H", "third_percent": 16, "fourth": "B", "fourth_percent": 15, "packing": 104}, "nominal_atomic_percent": {"B": 15.0, "H": 16.0, "O": 8.0, "Si": 61.0}, "method": "One cell of this glass, which learned potentials quenched from the melt and DFT then relaxed. One cell's values scatter about the glass's. Springs hindered gas molecules from forming while it was hot, and O from bonding to C or H. The density is an input. So fast a quench leaves far more dangling bonds than a real film has, and the composition may really crystallise or unmix. VASP then calculated the cells in r²SCAN+rVV10 at one k-point, without spin. A cell counts as relaxed if no force is over 0.15 eV/Å. A learned potential proposes how the ions follow a strain or a field, and directions in which it slides are pinned. That can leave one cell's modulus a fifth too high. The moduli are Voigt's averages, an upper bound. Neighbours are counted within 0.4 Å of the sum of their covalent radii but not across four-membered rings, and their means are over the atoms other than hydrogen. The mean bond length averages each kind of bond's median, and leaves out bonds to hydrogen. The formation energy is from the elements' crystals and molecules, whose runs had their own cutoff and k-meshes, with no correction. The electrons' responses are plain r²SCAN's. The spectrum is of independent electrons on a finer mesh, with the empty bands raised by HSE06's shift. The index is at 633 nm, from ε∞ in a finite field, with that spectrum's dispersion. A defect's absorption can pull a cell's index below √ε∞.", "check_against_measurements": {"summary": "Against measurements on deposited films, at their measured densities, this method's mean error, and its root-mean-square error in a change, were: Young's modulus 15% high and 31% (9 cases, and 4 with no value); index 31% high and 76% (10 cases, and 7 with no value); dielectric constant κ 4% low and 23% (13 cases, and 1 with no value). Over amorphous materials of all sorts, they were 1% high and 2% for 50 bond lengths, and 1% high and 13% for 53 coordination numbers. The index did no better than predicting no change. No formation energy or thermal conductivity was compared.", "properties": {"Young's modulus": {"bar": "missed, with an error in a change of 31%, against a bar of 22% and 143% for predicting no change", "least_change_taken_as_resolved": "37%"}, "dielectric constant κ": {"bar": "missed, with an error in a change of 23%, against a bar of 15% and 40% for predicting no change", "least_change_taken_as_resolved": "27%"}, "mean bond length": {"bar": "missed, with an error in a change of 2.7% among films, against a bar of 2% and 22% for predicting no change", "least_change_taken_as_resolved": "4%"}, "mean coordination number": {"bar": "missed, with an error in a change of 13% (15% among films), against a bar of 10% and 69% for predicting no change", "least_change_taken_as_resolved": "17%"}}, "failed": {"refractive index": "an error in a change of 76%, against a bar of 3.5% and 18% for predicting no change"}}, "atoms_in_the_cell": {"B": 17, "H": 19, "O": 9, "Si": 70}, "density_g_per_cm3": 2.38, "youngs_modulus_gpa": 117.095, "mean_coordination": 4.031, "mean_bond_length_angstrom": 2.175, "formation_energy_ev_per_atom": -0.07, "pressure_gpa": 2.526, "bulk_modulus_gpa": 76.831, "shear_modulus_gpa": 46.989, "hse06_gap_between_levels_at_gamma_ev": 0.242, "failures": ["It gave no response to a field. Its gap in r²SCAN is under 0.25 eV, which is too narrow for a finite field."], "structure_from_the_learned_potential": {"cubic_cell_side_angstrom": 11.729, "positions_angstrom": {"B": [[0.574, 3.456, 8.72], [5.793, 4.066, 3.6], [6.42, 8.555, 1.545], [6.958, 6.592, 4.74], [5.944, 5.871, 5.985], [6.359, 6.21, 7.611], [10.101, 1.802, 9.776], [9.508, 9.903, 9.519], [5.254, 8.497, 0.33], [5.054, 4.55, 5.203], [10.675, 2.85, 8.385], [3.111, 8.176, 2.05], [11.017, 3.286, 9.936], [0.296, 2.218, 7.447], [6.749, 4.747, 4.95], [5.136, 10.787, 3.22], [0.926, 10.085, 7.756]], "H": [[10.68, 0.76, 9.806], [4.157, 0.566, 0.96], [10.027, 10.279, 10.508], [11.616, 0.083, 3.16], [0.622, 3.099, 10.048], [8.916, 1.757, 9.56], [8.586, 10.694, 9.225], [4.795, 7.437, 0.017], [2.774, 8.696, 1.026], [0.269, 1.03, 7.591], [4.797, 7.777, 9.514], [10.682, 4.335, 10.392], [1.614, 2.272, 11.571], [6.929, 9.612, 1.797], [5.018, 2.349, 0.09], [1.438, 11.004, 8.327], [3.658, 1.865, 10.578], [2.317, 10.6, 2.601], [2.373, 8.423, 2.972]], "O": [[2.721, 10.873, 11.696], [2.733, 8.981, 9.871], [0.51, 10.045, 10.65], [1.513, 0.697, 10.029], [3.903, 11.367, 9.442], [4.956, 9.596, 11.246], [9.981, 10.921, 1.39], [0.476, 0.334, 0.717], [0.56, 9.723, 1.806]], "Si": [[9.312, 4.096, 7.624], [8.546, 7.707, 5.329], [9.384, 7.904, 9.187], [10.586, 9.991, 7.747], [5.053, 2.231, 3.319], [3.313, 11.288, 5.599], [9.437, 8.667, 1.89], [7.439, 11.448, 6.59], [11.533, 11.136, 1.869], [7.278, 9.984, 10.16], [11.588, 3.068, 5.677], [0.4, 7.02, 3.588], [2.132, 5.511, 3.676], [3.527, 3.371, 6.039], [2.771, 2.082, 2.789], [8.181, 1.124, 3.323], [4.808, 8.88, 2.795], [3.701, 6.082, 5.325], [0.651, 8.595, 5.242], [6.292, 5.096, 11.688], [2.218, 8.633, 6.953], [4.435, 9.423, 6.543], [9.788, 2.325, 0.021], [1.81, 3.357, 4.45], [9.605, 1.842, 5.061], [3.614, 10.168, 10.535], [4.463, 4.746, 10.194], [7.635, 7.747, 7.569], [8.293, 6.156, 10.804], [0.425, 6.598, 11.661], [10.886, 5.332, 6.478], [1.247, 11.367, 11.217], [5.365, 5.289, 2.08], [11.095, 3.559, 1.456], [5.981, 3.136, 9.067], [6.848, 11.114, 4.275], [4.683, 1.446, 5.559], [2.455, 5.161, 11.699], [8.925, 0.495, 1.188], [10.16, 6.023, 4.317], [6.428, 9.749, 7.869], [5.223, 7.809, 4.934], [6.285, 2.077, 11.089], [3.302, 6.215, 1.83], [1.681, 3.187, 0.98], [8.777, 9.705, 4.121], [0.843, 10.874, 5.865], [7.585, 3.347, 2.888], [7.479, 4.971, 8.754], [7.852, 8.324, 0.09], [3.226, 11.501, 3.308], [10.572, 7.872, 6.625], [5.388, 0.377, 1.77], [11.701, 8.184, 1.621], [2.293, 2.599, 7.873], [7.757, 3.38, 0.546], [6.437, 1.826, 7.048], [9.863, 3.834, 3.454], [0.81, 5.39, 8.147], [10.148, 5.509, 0.497], [9.773, 11.207, 5.85], [3.036, 1.08, 9.504], [1.121, 9.071, 9.446], [11.622, 7.099, 9.472], [8.991, 6.386, 2.307], [7.902, 3.308, 5.96], [4.737, 6.521, 8.735], [2.783, 6.429, 7.462], [7.003, 0.001, 0.012], [6.783, 6.934, 2.728]]}}, "structure_relaxed_by_dft": {"cubic_cell_side_angstrom": 11.729, "positions_angstrom": {"B": [[0.546, 3.462, 8.758], [5.657, 4.037, 3.61], [6.468, 8.551, 1.527], [6.944, 6.534, 4.731], [5.974, 5.804, 6.02], [6.392, 6.195, 7.641], [10.104, 1.814, 9.806], [9.47, 10.042, 9.496], [5.222, 8.541, 0.367], [5.033, 4.51, 5.268], [10.663, 2.819, 8.393], [3.105, 8.287, 2.082], [11.0, 3.313, 9.951], [0.315, 2.191, 7.519], [6.724, 4.661, 4.939], [5.288, 10.701, 3.411], [0.987, 10.217, 7.585]], "H": [[10.721, 0.792, 9.857], [3.96, 0.369, 1.205], [10.151, 10.239, 10.443], [11.393, 0.089, 3.044], [0.609, 3.142, 10.081], [8.907, 1.719, 9.629], [9.616, 11.007, 8.675], [4.74, 7.485, 0.063], [2.748, 8.843, 1.082], [0.364, 1.026, 7.786], [4.856, 7.803, 9.579], [10.667, 4.367, 10.41], [1.524, 2.231, 11.634], [7.014, 9.602, 1.773], [4.892, 2.292, 0.18], [1.457, 11.116, 8.223], [3.58, 1.97, 10.638], [1.927, 10.676, 3.021], [2.396, 8.538, 3.042]], "O": [[2.672, 10.906, 11.671], [2.783, 9.099, 9.757], [0.526, 10.08, 10.499], [1.504, 0.74, 10.0], [3.95, 11.486, 9.492], [4.914, 9.636, 11.291], [9.873, 10.875, 1.252], [0.362, 0.326, 0.618], [0.499, 9.74, 1.689]], "Si": [[9.299, 4.09, 7.646], [8.584, 7.636, 5.203], [9.618, 8.052, 8.874], [10.637, 9.958, 7.64], [4.974, 2.139, 3.372], [4.187, 11.086, 5.014], [9.463, 8.503, 1.805], [7.513, 11.481, 6.546], [11.409, 11.123, 1.754], [7.529, 10.026, 10.12], [11.644, 3.027, 5.731], [0.373, 7.073, 3.588], [2.157, 5.638, 3.75], [3.524, 3.316, 6.048], [2.601, 2.045, 2.964], [8.208, 1.132, 3.274], [4.861, 8.881, 2.793], [3.745, 6.127, 5.384], [0.624, 8.593, 5.283], [6.197, 5.045, 0.027], [2.34, 8.701, 6.888], [4.608, 9.396, 6.552], [9.716, 2.289, 0.032], [1.797, 3.505, 4.501], [9.642, 1.978, 4.974], [3.633, 10.245, 10.537], [4.434, 4.752, 10.216], [7.672, 7.713, 7.5], [8.176, 6.028, 10.914], [0.513, 6.574, 11.646], [10.945, 5.221, 6.489], [1.211, 11.386, 11.16], [5.292, 5.324, 2.134], [11.019, 3.544, 1.458], [6.002, 3.118, 9.128], [7.071, 11.012, 4.216], [4.805, 1.453, 5.63], [2.462, 5.083, 0.07], [8.819, 0.451, 1.109], [10.19, 6.017, 4.334], [6.597, 9.787, 7.897], [5.266, 7.785, 4.921], [6.118, 1.962, 11.124], [3.262, 6.315, 1.859], [1.596, 3.107, 1.075], [8.909, 9.583, 3.993], [0.513, 10.888, 5.651], [7.404, 3.302, 2.824], [7.503, 4.972, 8.824], [7.838, 8.272, 0.033], [2.141, 11.681, 4.085], [10.53, 7.691, 6.596], [5.254, 0.252, 1.918], [0.021, 8.161, 1.571], [2.304, 2.575, 7.836], [7.628, 3.279, 0.506], [6.551, 1.849, 7.102], [9.677, 3.891, 3.358], [0.878, 5.405, 8.162], [10.211, 5.489, 0.44], [9.815, 11.132, 5.666], [3.035, 1.16, 9.548], [1.185, 9.137, 9.307], [0.007, 7.139, 9.482], [8.982, 6.227, 2.277], [7.933, 3.315, 5.934], [4.783, 6.553, 8.791], [2.83, 6.505, 7.514], [6.827, 11.631, 0.081], [6.802, 6.912, 2.717]]}}, "run_times": ["melt and quenches on learned NEPs in LAMMPS, and an anneal on PET-MAD-S 1.6, 6 runs (110 to 115 atoms): 3,017 to 5,046 s each on 4 vCPUs (AMD EPYC, Intel Xeon).", "r²SCAN+rVV10 relaxation in VASP, 6 runs (110 to 115 atoms): 624 to 1,334 s each on 16 vCPUs (AMD EPYC, Intel Xeon).", "r²SCAN response to a field in VASP, with no result, 2 runs: 68 to 71 s each on 16 vCPUs (Intel Xeon).", "r²SCAN+rVV10 elastic constants in VASP, 6 runs (110 to 115 atoms): 814 to 2,216 s each on 16 vCPUs (Intel Xeon).", "HSE06 levels in VASP, 4 runs (111 to 115 atoms): 81 to 116 s each on 16 vCPUs (AMD EPYC, Intel Xeon).", "r²SCAN optical spectrum in VASP, 4 runs (111 to 115 atoms): 496 to 1,134 s each on 16 vCPUs (AMD EPYC, Intel Xeon).", "r²SCAN response to a field in VASP, 2 runs (111 to 115 atoms): 1,021 to 1,461 s each on 16 vCPUs (Intel Xeon).", "r²SCAN+rVV10 force constants in VASP, 2 runs (111 to 115 atoms): 413 to 813 s each on 16 vCPUs (AMD EPYC, Intel Xeon)."]}